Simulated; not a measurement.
{"formula": "Y2Te4O11", "space_group": "C2/c", "property": "effective masses", "method": {"name": "r²SCAN without spin–orbit coupling or phonons, as the bare bands' conductivity masses, averaged over each edge's carriers at 300 K", "program": "The DFT code and BoltzTraP2 26.3.1", "known_error": "In our tests against HSE06 with spin–orbit coupling, r²SCAN's mean masses were 8% off for the electrons of 12 semiconductors and 13% off for the holes of nine, which were mostly too light."}, "notes": ["A carrier's mass is the harmonic mean over directions.", "The distance to the next band is the least at one k-point, among the states within 0.1 eV of the edge.", "Coordinates of k are in the reciprocal axes of the conventional cell.", "The remaining notes are on the crystal's structure and ground state.", "The gap in r²SCAN is typically 20 to 30% too narrow, by our tests."], "values": {"electron_mass_mₑ": 2.3, "electron_masses_by_direction_mₑ": {"at 10° from c": 1.5, "along b": 2.5, "at 10° from the normal to the bc plane": 4.0}, "electron_density_of_states_mass_mₑ": 4.3, "effective_density_of_conduction_states_at_300_K_per_cm3": 2.2e+20, "conduction_bottom_at": "near k = (1, 0.4, 0)", "distance_to_the_next_conduction_band_eV": 0.0, "hole_mass_mₑ": 2.5, "hole_masses_by_direction_mₑ": {"at 5° from c": 1.1, "along b": 5.7, "at 5° from the normal to the bc plane": 6.8}, "hole_density_of_states_mass_mₑ": 2.9, "effective_density_of_valence_states_at_300_K_per_cm3": 1.2e+20, "valence_top_at": "Γ", "distance_to_the_next_valence_band_eV": 0.13}, "structure": {"cell": {"a": 12.41, "b": 5.129, "c": 16.137, "beta": 105.62}, "sites": [["Y", "8f", 0.1188, 0.2487, 0.0367], ["Te", "8f", 0.121, 0.2206, 0.6985], ["Te", "8f", 0.1287, 0.2194, 0.3744], ["O", "4e", 0, 0.652, 0.25], ["O", "8f", 0.0242, 0.0813, 0.5959], ["O", "8f", 0.0707, 0.3906, 0.4553], ["O", "8f", 0.1464, 0.4444, 0.1671], ["O", "8f", 0.2075, 0.0448, 0.9465], ["O", "8f", 0.2468, 0.0642, 0.6263]], "relaxed_in": "r²SCAN", "starting_structure": "a calculated one from the Materials Project"}, "ground_state": {"method": "r²SCAN", "program": "dft", "energy_above_hull_meV_per_atom": 0, "magnetic_order": "none"}, "run_times": {"this_property": ["r²SCAN single point with band energies, 6 runs (34 atoms, 25 k-points): from 18 s (bands at 39 k-points) to 74 s (bands at 320 k-points) on 16 vCPUs (AMD EPYC), summing to 4.8 min.", "r²SCAN single point with band energies (34 atoms, 25 k-points, bands at 1 k-point): 19 s on 4 vCPUs (AMD EPYC).", "BoltzTraP2, band interpolation and Boltzmann transport (34 atoms, 9 bands, 663 irreducible k-points): 29 s on 4 vCPUs (Intel Xeon).", "Together these used 81 vCPU-minutes."]}}